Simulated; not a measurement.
{"formula": "C6H4CdN2O4S3", "space_group": "P2_12_12_1", "property": "orbital make-up of the electronic states", "method": {"name": "r²SCAN+rVV10, with Löwdin's projections of the states", "program": "our DFT code", "known_error": "In our tests on 61 crystals, our DFT code and VASP agreed within 0.05 eV on a centre and 1 point on a share nine times in ten, but another choice of orbitals often changes a share by 10 to 60% of itself, and typically moves a centre by 0.1 eV, or by 0.3 for an early metal's d and 0.7 for a metal's p."}, "notes": ["Our DFT code projects the states on free atoms' orbitals, made orthogonal by Löwdin's method, and our own script averages over energy, so counts and shares are approximate.", "A shell's centre is the mean energy of the middle 80% of its filled states, over all its element's atoms, and its marks are the means around their 10% and 90% points. Its count includes its share of the bonds, so a formally empty shell has one too.", "What a shell has below the lowest energy that is counted, as in the 2s bands of N, O and F, is left out, so its count can be short.", "In our tests against measurement (in arXiv:1505.05245 and arXiv:2007.11150), r²SCAN put the d states of Zn and Cd 1.6 to 3.2 eV too high.", "Energies are from the valence-band top, and states are counted down to −12 eV, or −17 for Cd 4d. A shell may have gaps between its marks, so its centre is a mean and needn't be a level. Weight in a distant band can pull a mark far out, and the centre too.", "The shares of the highest filled and the lowest empty state are means over any states that are degenerate with them. Those within 0.3 eV can differ, since a flatter band nearby can outweigh that state.", "The rest of the states lies in shells that aren't named, such as most elements' outer s, or in no orbital, as between the atoms. Most metals' empty p shells aren't projected on, so their neighbours' counts and shares take in part of that weight.", "The remaining notes are on the crystal's structure and ground state.", "The gap in r²SCAN+rVV10 is typically 20 to 30% too narrow, by our tests."], "structure": {"cell": {"a": 4.687, "b": 8.027, "c": 25.666}, "sites": [["Cd", "4a", 0.1962, 0.1616, 0.4377], ["C", "4a", 0.0166, 0.8376, 0.3623], ["C", "4a", 0.0527, 0.6141, 0.4387], ["C", "4a", 0.0853, 1.0043, 0.0212], ["C", "4a", 0.1196, 0.2213, 0.6317], ["C", "4a", 0.2241, 0.807, 0.1826], ["C", "4a", 0.2207, 0.0984, 0.7847], ["O", "4a", 0.0402, 0.3698, 0.4909], ["O", "4a", 0.1318, 0.6671, 0.8725], ["O", "4a", 0.1914, 0.9489, 0.4985], ["O", "4a", 0.2413, 0.3036, 0.5967], ["N", "4a", 0.1468, 0.0054, 0.8248], ["N", "4a", 0.2031, 0.958, 0.3682], ["H", "4a", 0.0211, 0.8705, 0.1763], ["H", "4a", 0.1536, 0.5404, 0.4082], ["H", "4a", 0.181, 0.6838, 0.1989], ["H", "4a", 0.2165, 0.6864, 0.4589], ["S", "4a", 0.0144, 0.7597, 0.2994], ["S", "4a", 0.0446, 0.077, 0.7258], ["S", "4a", 0.207, 0.2583, 0.0894]], "relaxed_in": "r²SCAN+rVV10", "starting_structure": "a measured one from the Crystallography Open Database"}, "values": {"filled_shells": {"Cd 4d": {"electrons_per_atom": 10.0, "centre_eV": -6.44, "lower_mark_eV": -7.5, "upper_mark_eV": -4.9}, "C 2p": {"electrons_per_atom": 2.3, "centre_eV": -5.41, "lower_mark_eV": -8.2, "upper_mark_eV": -2.1}, "O 2p": {"electrons_per_atom": 4.7, "centre_eV": -3.34, "lower_mark_eV": -7.5, "upper_mark_eV": -0.9}, "N 2p": {"electrons_per_atom": 3.3, "centre_eV": -4.38, "lower_mark_eV": -9.9, "upper_mark_eV": -1.2}, "H 1s": {"electrons_per_atom": 0.6, "centre_eV": -5.53, "lower_mark_eV": -8.1, "upper_mark_eV": -2.1}, "S 3p": {"electrons_per_atom": 3.8, "centre_eV": -3.12, "lower_mark_eV": -7.3, "upper_mark_eV": -0.2}}, "shares_within_0.3_eV_of_the_valence_band_top_percent": {"S 3p": 70, "N 2p": 10, "C 2p": 7, "O 2p": 7, "H 1s": 3, "the rest": 2}, "shares_within_0.3_eV_of_the_conduction_band_bottom_percent": {"C 2p": 50, "S 3p": 25, "N 2p": 14, "O 2p": 1, "H 1s": 1, "the rest": 10}, "shares_of_the_highest_filled_state_percent": {"S 3p": 63, "N 2p": 18, "C 2p": 12, "O 2p": 3, "H 1s": 3, "the rest": 2}, "shares_of_the_lowest_empty_state_percent": {"C 2p": 49, "S 3p": 27, "N 2p": 12, "O 2p": 1, "H 1s": 1, "the rest": 10}}, "ground_state": {"method": "r²SCAN+rVV10", "program": "our DFT code", "energy_above_hull_meV_per_atom": 262, "magnetic_order": "none"}, "run_times": {"this_property": ["Our DFT code, r²SCAN+rVV10 single point with density of states (80 atoms, 54 k-points, 252-point k-mesh for the density of states): 8.0 min on 16 vCPUs (AMD EPYC)."]}}